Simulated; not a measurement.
{"formula": "HoCrO3", "space_group": "Pnma", "property": "dielectric response", "method": {"name": "r²SCAN+U (U = 1 eV on Cr) finite displacements for the vibrations and the Born charges, by forces and Berry phases, and HSE06 perturbation theory for the electronic permittivity, at 0 K, in its magnetic order", "program": "our DFT code", "known_error": "In our tests of this method on magnetic insulators in which HSE06 gave a value, most of them with a U, the electronic permittivity was typically 5% from the measured one (12 crystals, whose mean errors reached 10%), and the static one typically 7% (15, many measured at room temperature, whose mean errors reached 21%), but no tested crystal had 4f in the core."}, "notes": ["The indices and the reflectance, at normal incidence, hold well below the gap and above the vibrations, and the polarisability is by Clausius and Mossotti's relation. A single permittivity is a mean over directions, and the single index and the reflectance follow from the mean electronic permittivity. The principal indices are listed lowest first, and the birefringence is their spread.", "Tensors have x along a and y in the plane of a and b, and a Born tensor is that of the atom at its site's listed position, with a row for each direction of the field. An element's sites are numbered in the structure's order.", "The listed frequencies are harmonic, at Γ and transverse, with each degenerate set given once. Stability away from Γ wasn't calculated.", "The remaining notes are on the crystal's structure and ground state.", "Ho is calculated as trivalent, with its 4f electrons held in the core, so their moment and levels are left out. Its PAW file is pslibrary's, regenerated with an added f projector that was set by agreement with VASP.", "In our tests on oxides, the gap in r²SCAN with a U missed measured ones by 0.5 eV on average, and was about as often too wide as too narrow.", "r²SCAN+U can choose the wrong magnetic order, or give one to a crystal that really has none."], "caution": "Some of these results are doubtful; see the notes after them.", "structure": {"cell": {"a": 5.524, "b": 7.515, "c": 5.211}, "sites": [["Ho", "4c", 0.0696, 0.25, 0.4807], ["Cr", "4a", 0, 0, 0], ["O", "4c", 0.462, 0.25, 0.6103], ["O", "8d", 0.1972, 0.556, 0.692]], "relaxed_in": "r²SCAN+U (U = 1 eV on Cr)", "starting_structure": "a calculated one from the Materials Project"}, "values": {"static_permittivity": 15.5, "electronic_permittivity": 4.6, "ionic_permittivity": 10.9, "refractive_index": 2.15, "principal_refractive_indices": [2.128, 2.145, 2.165], "birefringence": 0.037, "reflectance_below_the_gap": 0.133, "electronic_polarisability_Å3_per_formula_unit": 7.05, "static_permittivity_tensor": [[14.2, 0, 0], [0, 16.0, 0], [0, 0, 16.1]], "electronic_permittivity_tensor": [[4.69, 0, 0], [0, 4.53, 0], [0, 0, 4.6]], "born_charges_e": [{"site": "Ho", "mean": 3.89, "tensor": [[3.98, 0, 0.16], [0, 3.67, 0], [0.22, 0, 4.03]]}, {"site": "Cr", "mean": 3.36, "tensor": [[3.48, -0.1, -0.07], [-0.16, 3.35, -0.2], [0.24, 0.24, 3.25]]}, {"site": "O1", "mean": -2.42, "tensor": [[-1.86, 0, -0.38], [0, -3.18, 0], [-0.32, 0, -2.23]]}, {"site": "O2", "mean": -2.41, "tensor": [[-2.8, 0.16, 0.6], [0.15, -1.92, -0.05], [0.6, -0.11, -2.53]]}], "infrared_active_frequencies_cm-1": [121, 136, 173, 184, 207, 213, 289, 323, 332, 337, 354, 369, 377, 382, 409, 429, 455, 476, 496, 530, 534, 549, 564, 572, 573], "permittivity_that_each_adds": [0.1, 0.02, 2.14, 1.98, 0.04, 0.92, 0.11, 0.02, 0.09, 0.35, 0.48, 0.02, 0.08, 0.05, 1.15, 0.21, 0.68, 0.86, 0.42, 0.0, 0.01, 0.33, 0.48, 0.07, 0.25], "other_optical_frequencies_cm-1": [87, 110, 114, 127, 140, 143, 166, 187, 257, 260, 278, 301, 326, 328, 347, 373, 384, 406, 432, 437, 484, 497, 504, 542, 551, 561, 562, 571, 572, 678, 688, 707], "highest_polar_longitudinal_frequency_cm-1": 730}, "ground_state": {"method": "r²SCAN+U", "program": "our DFT code", "energy_above_hull_meV_per_atom": 0, "magnetic_order_without_4f_moments": "antiferromagnetic"}, "notes_on_the_results": {"notes": ["Perturbation theory here doesn't take r²SCAN with spin, so the electronic permittivity is HSE06's, on the same structure. The field's k-mesh was a little too coarse. So HSE06's response is corrected by half of the change that PBEsol+U shows from that mesh to a converged one, since HSE06's electronic permittivity changed by about that share in our tests. Uncorrected, the mean electronic permittivity is 4.58.", "Of the 10.9 that the ions add to the mean permittivity, 2.14 comes from the vibration at 173 cm⁻¹ (kinetic energy 45% O, 30% Ho and 25% Cr), 1.98 from that at 184 cm⁻¹ (35% Ho, 34% O and 32% Cr) and 1.15 from that at 409 cm⁻¹ (55% O and 44% Cr). The polar vibrations' mean frequency, weighted by what each adds and taken over inverse squares, is 242 cm⁻¹.", "The lowest optical vibration's kinetic energy is 86% Ho, and the highest one's 100% O.", "The structure's symmetry forbids piezoelectricity.", "For comparison, the crystal was relaxed again and calculated wholly in PBEsol, with a U of 2.8 eV on Cr. Its volume there is 1.1% smaller. Its gap on the k-mesh is then 2.67 eV. That gives a mean electronic permittivity of 5.45 and a static one of 16.3, with the lowest vibration at 85 cm⁻¹. That relaxation, and any run in PBEsol with phonons or Berry phases, count in this record's times, but not in its values.", "The remaining notes are on the crystal's structure and ground state.", "Learned potentials relaxed some other structures of this formula and put them higher, and DFT didn't calculate them, so one may still be lower."]}, "run_times": {"this_property": ["Our DFT code, r²SCAN+U finite-difference Γ-point phonons with their ground state (20 atoms, 54 k-points, spin-polarised): 10 min on 16 vCPUs (AMD EPYC).", "Our DFT code, r²SCAN+U single point with Berry-phase polarisation (20 atoms, 60 k-points, spin-polarised): 26 s on 4 vCPUs (AMD EPYC).", "Our DFT code, r²SCAN+U single point with Berry-phase polarisation, 17 runs (20 atoms, 60 k-points, spin-polarised): 15 to 34 s each on 16 vCPUs (AMD EPYC), summing to 5.5 min.", "Our DFT code, HSE06 single point (20 atoms, 18 k-points, spin-polarised): 1.9 min on 16 vCPUs (AMD EPYC).", "Our DFT code, HSE06 DFPT permittivity and Born charges with their ground state (20 atoms, 18 k-points, spin-polarised): 14 min on 16 vCPUs (AMD EPYC).", "Our DFT code, PBEsol+U single point (20 atoms, 54 k-points, spin-polarised): 24 s on 4 vCPUs (AMD EPYC).", "Our DFT code, PBEsol+U single point, 2 runs (20 atoms, 200 k-points, spin-polarised): 20 to 25 s each on 16 vCPUs (AMD EPYC).", "Our DFT code, PBEsol+U single point with band energies, 4 runs (20 atoms, 200 k-points, spin-polarised): from 24 s to 29 s (both of those: bands at 101 k-points) on 16 vCPUs (AMD EPYC), summing to 1.8 min.", "Our DFT code, PBEsol+U DFPT permittivity and Born charges with their ground state, 2 runs (20 atoms, spin-polarised): 42 s (18 k-points) and 4.2 min (72 k-points, 288-point k-mesh for the field's response in a reduced basis) on 16 vCPUs (AMD EPYC).", "Our DFT code, PBEsol+U relaxation (20 atoms, 54 k-points, spin-polarised, 6 steps): 41 s on 16 vCPUs (AMD EPYC).", "Our DFT code, PBEsol+U DFPT Γ-point phonons, permittivity and Born charges with their ground state (20 atoms, 72 k-points, 288-point k-mesh for the field's response in a reduced basis, spin-polarised): 16 min on 16 vCPUs (AMD EPYC).", "Together these used 15 vCPU-hours."]}}